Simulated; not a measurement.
{"formula": "Sr2GaAsN", "space_group": "P2_1/m", "property": "Bader charges", "method": {"name": "r²SCAN, with Bader's analysis of the density", "program": "our DFT code", "known_error": "In our tests on over 100 crystals, our DFT code's and VASP's mean charges of an element differed by 0.01 e in the median, and by about 0.3 e at most, in perchlorates, where our DFT code's match a calculation with all the electrons."}, "notes": ["A Bader charge is not an oxidation state: in a salt it's usually smaller, and in an alloy it also counts how the atoms share the space.", "Our own script averages the atoms' charges, and gives any maximum of the density on a bond between two like atoms of a non-metal or metalloid to those atoms.", "Electrons between the atoms, as in an electride, count as an atom's unless the density has a maximum there."], "caution": "The crystal's structure or ground state is in some doubt; see the notes after the results.", "values": {"mean_charges_e": {"Sr": 1.41, "Ga": 0.34, "As": -1.36, "N": -1.81}, "mean_basin_volumes_Å3": {"Sr": 19.7, "Ga": 19.3, "As": 37.7, "N": 19.6}}, "structure": {"cell": {"a": 6.764, "b": 3.964, "c": 9.1, "beta": 108.02}, "sites": [["Sr", "2e", 0.2011, 0.25, 0.4649], ["Sr", "2e", 0.2013, 0.25, 0.8715], ["Ga", "2e", 0.5272, 0.25, 0.2849], ["As", "2e", 0.6915, 0.25, 0.8263], ["N", "2e", 0.8194, 0.25, 0.3269]], "relaxed_in": "r²SCAN", "starting_structure": "a calculated one from the Alexandria database"}, "ground_state": {"method": "r²SCAN", "program": "our DFT code", "energy_above_hull_meV_per_atom": 115, "magnetic_order": "ferromagnetic", "kind_of_order_is_decided_in_this_method": false}, "notes_on_the_results": {"notes": ["The remaining notes are on the crystal's structure and ground state.", "The magnetic order is undecided, since no order with opposed spins was tried. DFT often gives a metal weak moments that the real one lacks, so this one's may not be real."]}, "run_times": {"this_property": ["Our DFT code, r²SCAN single point with Bader charges (10 atoms, 384 k-points, spin-polarised): 78 s on 16 vCPUs (Intel Xeon)."]}}